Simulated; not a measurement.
{"formula": "ScZrZn", "space_group": "I4mm", "property": "electric field gradients and quadrupole couplings", "method": {"name": "r²SCAN", "program": "dft", "known_error": "In our tests on 74 crystals, 83 quadrupole couplings of various elements lay typically 10% from the measured ones, and within 25% four times in five, though small ones can be far off."}, "notes": ["The gradients are for atoms at rest. Vzz is the tensor's principal value of largest size. A coupling is the size of eQVzz/h, for the isotope's tabulated quadrupole moment Q (Stone, IAEA, INDC(NDS)-0833, 2021)."], "caution": "Some of these results are doubtful; see the notes after them.", "structure": {"cell": {"a": 3.21, "c": 11.834}, "sites": [["Sc", "2a", 0, 0, 0], ["Zr", "2a", 0, 0, 0.3124], ["Zn", "2a", 0, 0, 0.6553]], "relaxed_in": "r²SCAN", "starting_structure": "a calculated one from the Alexandria database"}, "values": {"sites": {"Sc": {"Vzz_1e21_V_per_m2": -0.83, "asymmetry": 0.0, "Vzz_axis": "along c", "isotope": "45Sc", "quadrupole_coupling_size_MHz": 4.44, "highest_NQR_line_MHz": 0.951}, "Zr": {"Vzz_1e21_V_per_m2": 0.71, "asymmetry": 0.0, "isotope": "91Zr", "quadrupole_coupling_size_MHz": 3.04, "highest_NQR_line_MHz": 0.912}, "Zn": {"Vzz_1e21_V_per_m2": -3.02, "asymmetry": 0.0, "isotope": "67Zn", "quadrupole_coupling_size_MHz": 8.91, "highest_NQR_line_MHz": 2.67}}}, "ground_state": {"method": "r²SCAN", "program": "dft", "energy_above_hull_meV_per_atom": 49, "magnetic_order": "none"}, "notes_on_the_results": {"notes": ["At Zr and Zn, a coarser mesh of k-points may change the gradient by up to a quarter, or by 0.04 × 10²¹ V/m² where it is small."]}, "run_times": {"this_property": ["r²SCAN single point with electric field gradients (3 atoms, 18,000 k-points): 28 s on 16 vCPUs (Intel Xeon).", "r²SCAN single point with electric field gradients (3 atoms, 6,561 k-points): 16 s on 4 vCPUs (AMD EPYC).", "Together these used 8.5 vCPU-minutes."]}}